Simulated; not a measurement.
{"formula": "CeZn2Al2", "space_group": "I4/mmm", "property": "Bader charges", "method": {"name": "r²SCAN, with Bader's analysis of the density", "program": "our DFT code", "known_error": "In our tests on over 100 crystals, our DFT code's and VASP's mean charges of an element differed by 0.01 e in the median, and by about 0.3 e at most, in perchlorates, where our DFT code's match a calculation with all the electrons."}, "notes": ["A Bader charge is not an oxidation state: in a salt it's usually smaller, and in an alloy it also counts how the atoms share the space.", "Our own script averages the atoms' charges, and gives any maximum of the density on a bond between two like atoms of a non-metal or metalloid to those atoms.", "Electrons between the atoms, as in an electride, count as an atom's unless the density has a maximum there.", "The remaining notes are on the crystal's structure and ground state.", "r²SCAN leaves the 4f electron of trivalent Ce at the Fermi level, which can make an insulator a metal. A partly filled 4f shell has several states in r²SCAN, and a calculation can end in one that is up to 0.1 eV per atom above the lowest.", "r²SCAN can give a metal moments that are too large, or that the real one lacks, and can choose the wrong order."], "caution": "The crystal's structure or ground state is in some doubt; see the notes after the results.", "structure": {"cell": {"a": 4.19, "c": 10.942}, "sites": [["Ce", "2a", 0, 0, 0], ["Zn", "4e", 0, 0, 0.3882], ["Al", "4d", 0, 0.5, 0.25]], "relaxed_in": "r²SCAN", "starting_structure": "a calculated one from the Materials Project"}, "values": {"mean_charges_e": {"Ce": 1.4, "Zn": -1.36, "Al": 0.66}, "mean_basin_volumes_Å3": {"Ce": 22.1, "Zn": 22.4, "Al": 14.6}}, "ground_state": {"method": "r²SCAN", "program": "our DFT code", "energy_above_hull_meV_per_atom": 0, "magnetic_order": "antiferromagnetic", "kind_of_order_is_decided_in_this_method": false}, "notes_on_the_results": {"notes": ["The remaining notes are on the crystal's structure and ground state.", "The magnetic order is undecided, since the lowest states are too close to rank with confidence."]}, "run_times": {"this_property": ["Our DFT code, r²SCAN single point with Bader charges (20 atoms, 288 k-points, spin-polarised): 70 s on 16 vCPUs (AMD EPYC)."]}}